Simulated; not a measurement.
{"material": "SrZr₀.₇₅Sn₀.₂₅O₃/PbHfO₃ on SrZr₀.₇₅Sn₀.₂₅O₃(001)", "family": "junctions of perovskite oxides", "design": {"substrate": "SrZr0.75Sn0.25O3", "face": "001", "first": "SrZr0.75Sn0.25O3", "second": "PbHfO3"}, "junction": "SrZr₀.₇₅Sn₀.₂₅O₃/PbHfO₃ on SrZr₀.₇₅Sn₀.₂₅O₃(001)", "structure": "perovskite", "substrate": "SrZr₀.₇₅Sn₀.₂₅O₃", "face": "(001)", "method": {"program": "dft", "version": "0.2.0 for most permittivities and relaxations of superlattices", "settings": "PAW at 520 eV. Each layer is relaxed in r²SCAN as a strained bulk crystal. Its band edges are those of a dielectric-dependent hybrid, which is PBE0 with its share of exact exchange set once to the inverse of the layer's electronic permittivity in r²SCAN. r²SCAN adds the shifts from a finer k-mesh and from spin–orbit coupling. The potentials at the atoms of an r²SCAN superlattice line up the two layers, whose middles are held while the interfaces relax, and the barriers are the mean of its two interfaces'."}, "check_against_measurements": {"summary": "The barrier for holes was compared with five measured junctions (Schafranek et al., 2011; Treske et al., 2015; Baniecki et al., 2017; Kim et al., 2019; Hoffmann et al., 2026), which are too few for a verdict. Two of the five are photoemission values that their authors think 0.3 and 0.4 eV too small, and two more junctions were left out since laboratories disagree. Its mean error was 0.58 eV in a value, more than the measured values' mean size of 0.34 eV, and 0.43 eV in a change between two junctions, which beats predicting no change (0.73 eV) only through one of the five. Two barriers calculated as 1.1 eV were measured as 0.16 and 0.30 eV, and one calculated as −0.54 eV as 0.15 eV. HSE06, which hadn't been chosen beforehand, did better on the same five, with 0.37 eV in a value and 0.16 eV in a change. The barrier for electrons did worse than predicting no change, with a mean error of 1.2 eV on six junctions, whose values were derived from valence offsets and gaps, or from tunnelling fits that their authors call underestimates (Kim et al., 2017 and 2019; Cho et al., 2021). Alloys and the gaps are unchecked.", "properties": {"barrier for holes": {"bar": "missed, with too few cases, an error in a change of 0.43 eV, against a bar of 0.35 and 0.73 for predicting no change, and an error in a value of 0.58 eV, against a bar of 0.17", "least_change_taken_as_resolved": "0.75 eV"}}, "failed": {"barrier for electrons": "an error in a change of 0.83 eV, against a bar of 0.13 and 0.27 for predicting no change"}}, "warnings": "An alloy is one small ordered cell, the interfaces are undoped, and the atoms don't vibrate. Whether a layer could be grown, or would relax its strain, separate or take another structure, is untested. Each bulk layer keeps a centre of inversion, so a ferroelectric is calculated unpolarised. The superlattice's free planes can polarise. In five junctions with a titanate, barring their moves in the plane changed the r²SCAN line-up by up to 0.05 eV. Relaxed in the DFT code's r²SCAN, eleven alloys' lattice constants lay from 0.1% below to 0.8% above the interpolated ones, so an alloy's strains can be out by that much. Two B cations in equal amounts are in rock-salt order, whose gap may be far from a random alloy's. The layers share an AO plane at one interface and a BO₂ plane at the other, and the barriers are the mean of the two. Those planes leave no charge even where the cations' valences differ, so any electron gas is left out.", "definitions": "The barrier for electrons is the second layer's conduction edge less the first's, and that for holes is the first's valence edge less the second's. Of the four methods, the last is the result, and the only one that the check against measurements speaks of. The substrate only sets the lattice in the plane. Strain is positive under tension, against a lattice that in an alloy is interpolated linearly between calculated ones.", "barriers_from_the_first_layer_into_the_second_eV": {"r²SCAN": {"electrons": -0.545, "holes": -0.685}, "HSE06": {"electrons": -0.706, "holes": -1.0}, "dielectric-dependent hybrid": {"electrons": -0.911, "holes": -1.335}, "that hybrid with spin–orbit coupling": {"electrons": -1.302, "holes": -1.326}}, "calculated_alignment": "straddling (type I)", "layers": [{"material": "SrZr₀.₇₅Sn₀.₂₅O₃", "is_an_ordered_model_of_an_alloy": true, "strains_along_the_cell_vectors_in_the_plane_percent": [0.0, 0.0], "principal_strains_in_the_plane_percent": [0.0, 0.0], "strain_along_the_growth_percent": -0.03, "mean_bonds_A": {"Zr–O": 2.094, "Sn–O": 2.07}, "mean_B_O_B_angles_degrees": {"in the plane": 157.2, "across the plane": 156.8}, "electronic_permittivity_r2scan": 4.13, "share_of_exact_exchange": 0.242, "orbitals_of_the_edges_r2scan": {"valence": {"O 2p": 0.99}, "conduction": {"O 2p": 0.02, "Zr 4d": 0.976}}, "gap_eV": {"r²SCAN": 4.505, "HSE06": 5.554, "dielectric-dependent hybrid": 6.241, "that hybrid with spin–orbit coupling": 6.239}, "structure_before_relaxing_A": {"symbols": ["O", "O", "O", "O", "O", "O", "O", "O", "O", "O", "O", "O", "Zr", "Zr", "Zr", "Sn", "Sr", "Sr", "Sr", "Sr"], "cell": [[5.79, 0.0, 0.0], [0.0, 5.79, 0.0], [0.0, 0.0, 8.188]], "positions": [[1.30275, 1.59225, -0.204707], [4.19775, 1.30275, 0.204707], [1.59225, 4.48725, -0.204707], [4.48725, 4.19775, 0.204707], [0.28949, 0.0, 2.047], [2.60551, 2.895, 2.047], [1.30275, 1.59225, 4.298707], [4.19775, 1.30275, 3.889293], [1.59225, 4.48725, 4.298707], [4.48725, 4.19775, 3.889293], [-0.28949, 0.0, 6.141], [3.18449, 2.895, 6.141], [0.0, 0.0, 0.0], [2.895, 2.895, 0.0], [0.0, 0.0, 4.094], [2.895, 2.895, 4.094], [2.895, 0.0, 2.047], [0.0, 2.895, 2.047], [2.895, 0.0, 6.141], [0.0, 2.895, 6.141]]}, "structure_after_relaxing_A": {"symbols": ["O", "O", "O", "O", "O", "O", "O", "O", "O", "O", "O", "O", "Zr", "Zr", "Zr", "Sn", "Sr", "Sr", "Sr", "Sr"], "cell": [[5.79, 0.0, 0.0], [-0.0, 5.79, 0.0], [0.003437, 0.004196, 8.185195]], "positions": [[1.225219, 1.678917, 7.882706], [4.116654, 1.221957, 0.298557], [1.676783, 4.572239, 7.886638], [4.568218, 4.115279, 0.302489], [0.410956, 0.097494, 2.049462], [2.487891, 2.982509, 2.062745], [1.293673, 1.624635, 4.401739], [4.166595, 1.291617, 3.791477], [1.626842, 4.50258, 4.393718], [4.499764, 4.169561, 3.783457], [5.382481, -0.093298, 6.135734], [3.305545, 2.811687, 6.122451], [0.0, 0.0, 0.0], [2.895, 2.895, -0.0], [0.001718, 0.002098, 4.092598], [2.896718, 2.897098, 4.092598], [2.923024, -0.157909, 2.064791], [-0.033894, 2.742134, 2.060881], [2.870413, 0.162105, 6.120404], [0.03733, 3.052062, 6.124314]]}}, {"material": "PbHfO₃", "is_an_ordered_model_of_an_alloy": false, "strains_along_the_cell_vectors_in_the_plane_percent": [-0.41, -0.41], "principal_strains_in_the_plane_percent": [-0.41, -0.41], "strain_along_the_growth_percent": 0.31, "mean_bonds_A": {"Hf–O": 2.087}, "mean_B_O_B_angles_degrees": {"in the plane": 158.7, "across the plane": 159.9}, "electronic_permittivity_r2scan": 5.77, "share_of_exact_exchange": 0.173, "orbitals_of_the_edges_r2scan": {"valence": {"O 2p": 0.762, "Pb 6s": 0.229}, "conduction": {"O 2s": 0.154, "O 2p": 0.088, "Hf 5s": 0.009, "Hf 6s": 0.009, "Hf 5d": 0.049, "Pb 6p": 0.689}}, "gap_eV": {"r²SCAN": 3.275, "HSE06": 3.848, "dielectric-dependent hybrid": 3.995, "that hybrid with spin–orbit coupling": 3.61}, "structure_before_relaxing_A": {"symbols": ["O", "O", "O", "O", "O", "O", "O", "O", "O", "O", "O", "O", "Hf", "Hf", "Hf", "Hf", "Pb", "Pb", "Pb", "Pb"], "cell": [[5.79, 0.0, 0.0], [0.0, 5.79, 0.0], [0.0, 0.0, 8.242432]], "positions": [[1.30275, 1.59225, -0.206067], [4.19775, 1.30275, 0.206067], [1.59225, 4.48725, -0.206067], [4.48725, 4.19775, 0.206067], [0.289492, 0.0, 2.060608], [2.605508, 2.895, 2.060608], [1.30275, 1.59225, 4.327283], [4.19775, 1.30275, 3.915149], [1.59225, 4.48725, 4.327283], [4.48725, 4.19775, 3.915149], [-0.289492, 0.0, 6.181824], [3.184492, 2.895, 6.181824], [0.0, 0.0, 0.0], [2.895, 2.895, 0.0], [0.0, 0.0, 4.121216], [2.895, 2.895, 4.121216], [2.895, 0.0, 2.060608], [0.0, 2.895, 2.060608], [2.895, 0.0, 6.181824], [0.0, 2.895, 6.181824]]}, "structure_after_relaxing_A": {"symbols": ["O", "O", "O", "O", "O", "O", "O", "O", "O", "O", "O", "O", "Hf", "Hf", "Hf", "Hf", "Pb", "Pb", "Pb", "Pb"], "cell": [[5.79, 0.0, 0.0], [0.0, 5.79, 0.0], [0.0, 0.0, 8.247437]], "positions": [[1.252187, 1.641446, 7.978152], [4.147187, 1.253554, 0.269285], [1.642813, 4.536446, 7.978152], [4.537813, 4.148554, 0.269285], [0.362637, 0.038611, 2.061859], [2.532363, 2.933611, 2.061859], [1.252187, 1.641446, 4.393004], [4.147187, 1.253554, 3.854433], [1.642813, 4.536446, 4.393004], [4.537813, 4.148554, 3.854433], [5.427363, -0.038611, 6.185578], [3.257637, 2.856389, 6.185578], [0.0, 0.0, 0.0], [2.895, 2.895, 0.0], [0.0, 0.0, 4.123719], [2.895, 2.895, 4.123719], [2.917864, -0.070205, 2.061859], [-0.022864, 2.824795, 2.061859], [2.872136, 0.070205, 6.185578], [0.022864, 2.965205, 6.185578]]}}], "superlattice": {"thicknesses_A": {"PbHfO₃": 22.7, "SrZr₀.₇₅Sn₀.₂₅O₃": 26.6}, "atoms_held": [1, 3, 6, 8, 11, 14, 17, 20, 23, 26, 29, 31, 34, 36, 39, 42, 45, 48, 51, 53, 56, 59, 63, 66, 70, 73, 76, 79, 82, 85, 89, 92, 95, 98, 102, 105, 108, 111, 115, 118], "structure_before_relaxing_A": {"symbols": ["O", "O", "O", "O", "O", "O", "O", "O", "O", "O", "O", "O", "O", "O", "O", "O", "O", "O", "O", "O", "O", "O", "O", "O", "O", "O", "O", "O", "O", "O", "O", "O", "O", "Hf", "Hf", "Hf", "Hf", "Hf", "Hf", "Hf", "Hf", "Hf", "Hf", "Hf", "Pb", "Pb", "Pb", "Pb", "Pb", "Pb", "Pb", "Pb", "Pb", "Pb", "Pb", "O", "O", "O", "O", "O", "O", "O", "O", "O", "O", "O", "O", "O", "O", "O", "O", "O", "O", "O", "O", "O", "O", "O", "O", "O", "O", "O", "O", "O", "O", "O", "O", "O", "O", "O", "O", "O", "O", "O", "Zr", "Zr", "Zr", "Zr", "Zr", "Zr", "Zr", "Zr", "Zr", "Zr", "Sn", "Sn", "Sn", "Sr", "Sr", "Sr", "Sr", "Sr", "Sr", "Sr", "Sr", "Sr", "Sr", "Sr", "Sr", "Sr"], "cell": [[5.79, 0.0, 0.0], [0.0, 5.79, 0.0], [0.01117, 0.013637, 49.282336]], "positions": [[1.263357, 1.655083, 49.01305], [1.252187, 1.641446, 7.978152], [1.252187, 1.641446, 16.225589], [4.147187, 1.253554, 8.516722], [4.147187, 1.253554, 16.764159], [1.653983, 4.550083, 49.01305], [1.642813, 4.536446, 7.978152], [1.642813, 4.536446, 16.225589], [4.537813, 4.148554, 8.516722], [4.537813, 4.148554, 16.764159], [0.362637, 0.038611, 2.061859], [0.362637, 0.038611, 10.309296], [0.362637, 0.038611, 18.556733], [2.532363, 2.933611, 2.061859], [2.532363, 2.933611, 10.309296], [2.532363, 2.933611, 18.556733], [1.252187, 1.641446, 4.393004], [1.252187, 1.641446, 12.640441], [1.252187, 1.641446, 20.887878], [4.147187, 1.253554, 3.854433], [4.147187, 1.253554, 12.10187], [4.147187, 1.253554, 20.349307], [1.642813, 4.536446, 4.393004], [1.642813, 4.536446, 12.640441], [1.642813, 4.536446, 20.887878], [4.537813, 4.148554, 3.854433], [4.537813, 4.148554, 12.10187], [4.537813, 4.148554, 20.349307], [5.427363, 5.751389, 6.185578], [5.427363, 5.751389, 14.433015], [3.257637, 2.856389, 6.185578], [3.257637, 2.856389, 14.433015], [3.257637, 2.856389, 22.680452], [0.0, 0.0, -0.0], [5.79, 5.79, 8.247437], [5.79, 5.79, 16.494874], [2.895, 2.895, 8.247437], [2.895, 2.895, 16.494874], [5.79, 5.79, 4.123719], [5.79, 5.79, 12.371156], [5.79, 5.79, 20.618593], [2.895, 2.895, 4.123719], [2.895, 2.895, 12.371156], [2.895, 2.895, 20.618593], [2.917864, 5.719795, 2.061859], [2.917864, 5.719795, 10.309296], [2.917864, 5.719795, 18.556733], [5.767136, 2.824795, 2.061859], [5.767136, 2.824795, 10.309296], [5.767136, 2.824795, 18.556733], [2.872136, 0.070205, 6.185578], [2.872136, 0.070205, 14.433015], [0.022864, 2.965205, 6.185578], [0.022864, 2.965205, 14.433015], [0.022864, 2.965205, 22.680452], [1.222641, 1.67577, 24.424261], [1.226078, 1.679966, 32.609456], [1.229515, 1.684162, 40.794651], [4.117513, 1.223006, 25.025307], [4.12095, 1.227202, 33.210502], [4.124387, 1.231398, 41.395697], [4.116654, 1.221957, 0.298557], [1.674205, 4.569092, 24.428193], [1.677642, 4.573288, 32.613388], [1.681079, 4.577484, 40.798583], [4.569077, 4.116328, 25.029239], [4.572514, 4.120524, 33.214434], [4.575951, 4.12472, 41.399629], [4.568218, 4.115279, 0.302489], [0.411815, 0.098543, 26.776212], [0.415252, 0.102739, 34.961407], [0.418689, 0.106935, 43.146602], [2.48875, 2.983558, 26.789495], [2.492187, 2.987754, 34.97469], [2.495624, 2.99195, 43.159885], [1.294532, 1.625684, 29.128489], [1.297969, 1.62988, 37.313684], [1.301406, 1.634076, 45.498879], [4.167454, 1.292666, 28.518227], [4.170891, 1.296862, 36.703422], [4.174328, 1.301058, 44.888617], [1.627701, 4.503629, 29.120468], [1.631138, 4.507825, 37.305663], [1.634575, 4.512021, 45.490858], [4.500623, 4.17061, 28.510207], [4.50406, 4.174806, 36.695402], [4.507497, 4.179002, 44.880597], [5.379903, 5.693555, 22.677289], [5.38334, 5.697751, 30.862484], [5.386777, 5.701947, 39.047679], [5.390214, 5.706143, 47.232874], [3.306404, 2.812736, 30.849201], [3.309841, 2.816932, 39.034396], [3.313278, 2.821128, 47.219591], [5.790859, 5.791049, 24.72675], [5.794296, 5.795245, 32.911945], [5.797733, 5.799441, 41.09714], [2.895859, 2.896049, 24.72675], [2.899296, 2.900245, 32.911945], [2.902733, 2.904441, 41.09714], [2.895, 2.895, -0.0], [5.792577, 5.793147, 28.819348], [5.796014, 5.797343, 37.004543], [5.799451, 5.801539, 45.189738], [2.897577, 2.898147, 28.819348], [2.901014, 2.902343, 37.004543], [2.904451, 2.906539, 45.189738], [2.923883, 5.63314, 26.791541], [2.92732, 5.637336, 34.976736], [2.930757, 5.641532, 43.161931], [5.756965, 2.743183, 26.787631], [5.760402, 2.747379, 34.972826], [5.763839, 2.751575, 43.158021], [2.867835, 0.158958, 22.661959], [2.871272, 0.163154, 30.847154], [2.874709, 0.16735, 39.032349], [2.878146, 0.171546, 47.217544], [0.038189, 3.053111, 30.851064], [0.041626, 3.057307, 39.036259], [0.045063, 3.061503, 47.221454]]}, "structure_after_relaxing_A": {"symbols": ["O", "O", "O", "O", "O", "O", "O", "O", "O", "O", "O", "O", "O", "O", "O", "O", "O", "O", "O", "O", "O", "O", "O", "O", "O", "O", "O", "O", "O", "O", "O", "O", "O", "Hf", "Hf", "Hf", "Hf", "Hf", "Hf", "Hf", "Hf", "Hf", "Hf", "Hf", "Pb", "Pb", "Pb", "Pb", "Pb", "Pb", "Pb", "Pb", "Pb", "Pb", "Pb", "O", "O", "O", "O", "O", "O", "O", "O", "O", "O", "O", "O", "O", "O", "O", "O", "O", "O", "O", "O", "O", "O", "O", "O", "O", "O", "O", "O", "O", "O", "O", "O", "O", "O", "O", "O", "O", "O", "O", "Zr", "Zr", "Zr", "Zr", "Zr", "Zr", "Zr", "Zr", "Zr", "Zr", "Sn", "Sn", "Sn", "Sr", "Sr", "Sr", "Sr", "Sr", "Sr", "Sr", "Sr", "Sr", "Sr", "Sr", "Sr", "Sr"], "cell": [[5.79, 0.0, 0.0], [0.0, 5.79, 0.0], [0.01117, 0.013637, 49.282336]], "positions": [[1.292947, 1.611956, 48.933603], [1.252187, 1.641446, 7.978152], [1.251097, 1.641759, 16.21407], [4.147187, 1.253554, 8.516722], [4.152306, 1.259058, 16.756722], [1.618491, 4.519518, 48.929643], [1.642813, 4.536446, 7.978152], [1.633447, 4.528354, 16.229109], [4.537813, 4.148554, 8.516722], [4.53771, 4.149366, 16.761605], [0.276774, -0.135145, 2.056696], [0.362637, 0.038611, 10.309296], [0.346137, 0.11767, 18.55311], [2.6165, 2.756899, 2.059651], [2.532363, 2.933611, 10.309296], [2.523214, 2.821777, 18.551982], [1.320246, 1.567702, 4.404923], [1.252187, 1.641446, 12.640441], [1.292305, 1.605739, 20.917972], [4.152682, 1.247719, 3.896347], [4.147187, 1.253554, 12.10187], [4.152909, 1.259092, 20.353412], [1.575673, 4.464014, 4.403912], [1.642813, 4.536446, 12.640441], [1.646455, 4.539104, 20.891224], [4.53276, 4.141549, 3.896199], [4.537813, 4.148554, 12.10187], [4.51687, 4.171892, 20.354247], [5.41929, 5.69971, 6.189122], [5.427363, 5.751389, 14.433015], [3.266679, 2.80883, 6.190092], [3.257637, 2.856389, 14.433015], [3.248677, 2.785801, 22.666546], [0.010066, 0.045804, -0.027643], [5.79, 5.79, 8.247437], [5.793172, 5.781371, 16.490425], [2.895, 2.895, 8.247437], [2.896384, 2.911733, 16.493178], [5.794586, 5.830687, 4.135223], [5.79, 5.79, 12.371156], [5.800116, 5.757214, 20.615345], [2.890474, 2.937127, 4.137453], [2.895, 2.895, 12.371156], [2.895662, 2.927018, 20.612563], [2.946085, 6.029463, 2.057991], [2.917864, 5.719795, 10.309296], [2.944891, 5.846899, 18.57269], [5.739176, 3.122721, 2.059442], [5.767136, 2.824795, 10.309296], [5.779793, 2.757694, 18.539879], [2.876122, 0.153337, 6.181877], [2.872136, 0.070205, 14.433015], [0.016544, 3.050627, 6.183277], [0.022864, 2.965205, 14.433015], [0.029242, 2.785717, 22.665066], [1.225244, 1.684652, 24.467306], [1.226078, 1.679966, 32.609456], [1.229644, 1.685343, 40.792288], [4.137896, 1.244734, 25.039239], [4.12095, 1.227202, 33.210502], [4.123842, 1.232642, 41.39281], [4.108876, 1.193169, 0.184542], [1.724155, 4.617941, 24.480728], [1.677642, 4.573288, 32.613388], [1.681177, 4.579236, 40.796842], [4.550032, 4.146304, 25.071284], [4.572514, 4.120524, 33.214434], [4.57641, 4.125679, 41.397402], [4.595283, 4.091301, 0.185489], [0.40689, 0.107156, 26.775332], [0.415252, 0.102739, 34.961407], [0.416618, 0.111019, 43.143127], [2.48664, 2.973764, 26.802101], [2.492187, 2.987754, 34.97469], [2.495658, 2.996359, 43.152448], [1.293942, 1.622695, 29.133633], [1.297969, 1.62988, 37.313684], [1.297092, 1.642245, 45.485746], [4.168092, 1.28903, 28.528484], [4.170891, 1.296862, 36.703422], [4.168422, 1.300519, 44.885471], [1.63015, 4.503023, 29.123034], [1.631138, 4.507825, 37.305663], [1.635878, 4.519541, 45.477332], [4.503908, 4.164458, 28.513825], [4.50406, 4.174806, 36.695402], [4.510213, 4.180344, 44.877985], [5.409621, 5.894595, 22.65952], [5.383846, 5.69489, 30.864234], [5.386777, 5.701947, 39.047679], [5.402563, 5.715509, 47.232569], [3.306365, 2.812048, 30.852589], [3.309841, 2.816932, 39.034396], [3.30774, 2.828892, 47.19988], [5.795074, 5.746025, 24.729653], [5.794296, 5.795245, 32.911945], [5.797148, 5.800825, 41.094524], [2.902525, 2.897234, 24.748989], [2.899296, 2.900245, 32.911945], [2.903177, 2.905916, 41.092421], [2.887624, 2.947412, -0.040421], [5.792648, 5.786791, 28.821514], [5.796014, 5.797343, 37.004543], [5.80016, 5.806331, 45.184243], [2.89787, 2.895587, 28.825908], [2.901014, 2.902343, 37.004543], [2.901601, 2.911472, 45.17587], [2.923081, 5.636829, 26.794148], [2.92732, 5.637336, 34.976736], [2.928926, 5.643794, 43.156636], [5.754369, 2.71707, 26.795453], [5.760402, 2.747379, 34.972826], [5.764007, 2.753388, 43.154325], [2.877786, 0.148688, 22.65966], [2.871589, 0.162777, 30.848066], [2.874709, 0.16735, 39.032349], [2.881437, 0.186585, 47.206707], [0.037753, 3.050699, 30.851876], [0.041626, 3.057307, 39.036259], [0.04208, 3.072399, 47.214866]]}}, "run_times": ["r²SCAN relaxation of a strained layer in the DFT code, 4 runs (20 atoms): 32 to 69 s each on 16 vCPUs (AMD EPYC).", "r²SCAN bands and permittivity of a strained layer in the DFT code, 2 runs (20 atoms): 148 to 181 s each on 16 vCPUs (AMD EPYC, Intel Xeon).", "r²SCAN, HSE06, dielectric-dependent hybrid and spin–orbit levels of a strained layer in the DFT code, 2 runs (20 atoms): 163 to 352 s each on 16 vCPUs (AMD EPYC, Intel Xeon).", "r²SCAN relaxation of the superlattice (120 atoms): 576 s on 16 vCPUs (Intel Xeon)."]}